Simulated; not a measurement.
{"formula": "BiTa2O6F", "space_group": "Imma", "property": "Bader charges", "method": {"name": "r²SCAN, with Bader's analysis of the density", "program": "our DFT code", "known_error": "In our tests on over 100 crystals, our DFT code's and VASP's mean charges of an element differed by 0.01 e in the median, and by about 0.3 e at most, in perchlorates, where our DFT code's match a calculation with all the electrons."}, "notes": ["Sites are numbered by element in the order of the structure's list, and are given only where an element's atoms differ by 0.05 e or more.", "A Bader charge is not an oxidation state: in a salt it's usually smaller, and in an alloy it also counts how the atoms share the space.", "Our own script averages the atoms' charges, and gives any maximum of the density on a bond between two like atoms of a non-metal or metalloid to those atoms.", "The values leave out spin–orbit coupling.", "The remaining notes are on the crystal's structure and ground state.", "With spin–orbit coupling a gap in r²SCAN is usually too narrow, so it needn't be nearer the real one than the gap without."], "structure": {"cell": {"a": 7.305, "b": 7.511, "c": 10.423}, "sites": [["Bi", "4a", 0, 0, 0], ["Ta", "4b", 0, 0, 0.5], ["Ta", "4c", 0.25, 0.25, 0.25], ["O", "4e", 0, 0.25, 0.1774], ["O", "4e", 0, 0.25, 0.5526], ["O", "16j", 0.2025, 0.0641, 0.3793], ["F", "4e", 0, 0.25, 0.8848]], "relaxed_in": "r²SCAN", "starting_structure": "a calculated one from the Materials Project"}, "values": {"mean_charges_e": {"Bi": 2.18, "Ta": 3.07, "O": -1.26, "F": -0.74}, "charges_of_unlike_sites_e": {"O1": -1.31, "O2": -1.21, "O3": -1.26}, "mean_basin_volumes_Å3": {"Bi": 17.3, "Ta": 9.0, "O": 14.5, "F": 17.4}}, "ground_state": {"method": "r²SCAN", "program": "our DFT code", "energy_above_hull_meV_per_atom": 75, "magnetic_order": "none"}, "notes_on_the_results": {"notes": ["The basins leave out 2% of the cell, where the density is under 0.001 electrons per bohr³.", "The remaining notes are on the crystal's structure and ground state.", "Without spin–orbit coupling, a wide gap in r²SCAN of an oxide of Bi is typically within about 10% of the measured edge of absorption."]}, "run_times": {"this_property": ["Our DFT code, r²SCAN single point with Bader charges (20 atoms, 5×5×5 k-mesh): 31 s on 4 vCPUs (AMD EPYC)."]}}